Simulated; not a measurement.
{"formula": "BiFe2Cl8", "space_group": "C2/m", "property": "effective masses", "method": {"name": "r²SCAN+U+rVV10 without spin–orbit coupling or phonons, as the bare bands' conductivity masses, averaged over each edge's carriers at 300 K", "program": "The DFT code and BoltzTraP2 26.3.1"}, "notes": ["A carrier's mass is the harmonic mean over directions.", "The distance to the next band is the least at one k-point, among the states within 0.1 eV of the edge.", "The moments are held in their order, which a real crystal may have lost at 300 K. Another order, even of nearly the same energy, can halve or double a heavy mass.", "Values are capped at 50 mₑ. A heavier mass is only rough, and the interpolation's noise can make it far too light.", "These masses can depend strongly on the U, and with the same U two codes differed by a quarter in one of our tests. Real carriers in such a crystal may hop as small polarons, which are left out.", "The remaining notes are on the crystal's structure and ground state.", "In our tests on five chlorides and bromides, the gap in r²SCAN with a U was up to 1.5 eV too narrow.", "r²SCAN+U+rVV10 can choose the wrong magnetic order, or give one to a crystal that really has none."], "caution": "Some of these results are doubtful; see the notes after them.", "structure": {"cell": {"a": 13.069, "b": 7.358, "c": 6.304, "beta": 96.91}, "sites": [["Bi", "2a", 0, 0, 0], ["Fe", "4i", 0.1917, 0, 0.629], ["Cl", "4i", 0.1812, 0, 0.2637], ["Cl", "4i", 0.3533, 0, 0.7586], ["Cl", "8j", 0.0929, 0.2309, 0.7468]], "relaxed_in": "r²SCAN+U+rVV10 (U = 2.5 eV on Fe)", "starting_structure": "a calculated one from the Alexandria database"}, "values": {"electron_mass_mₑ": 6.7, "electron_masses_by_direction_mₑ": {"at 10° from c": 3.2, "along b": 10, "at 10° from the normal to the bc plane": 27}, "electron_density_of_states_mass_mₑ": 7.1, "effective_density_of_conduction_states_at_300_K_per_cm3": 4.7e+20, "distance_to_the_next_conduction_band_of_its_spin_eV": 1.66, "hole_mass_mₑ": 7.7, "hole_masses_by_direction_mₑ": {"at 4° from c": 2.8, "at 4° from the normal to the bc plane": 44, "along b": "over 50"}, "hole_density_of_states_mass_mₑ": 9.7, "effective_density_of_valence_states_at_300_K_per_cm3": 7.6e+20, "distance_to_the_next_valence_band_of_its_spin_eV": 1.14}, "ground_state": {"method": "r²SCAN+U+rVV10", "program": "dft", "energy_above_hull_meV_per_atom": 119, "magnetic_order": "antiferromagnetic"}, "notes_on_the_results": {"notes": ["Holes: 2.84 mₑ at 4° from c, 44.4 at 4° from the normal to the bc plane and 63 along b, with a harmonic mean of 7.67. Their density-of-states mass, with all bands and valleys, is 9.74 mₑ. At the edge's own wavevector, the next band of its spin lies 1.31 eV lower. Among the states within 0.1 eV of the edge, that vertical distance falls to about 1.14 eV.", "The real crystal may be a metal, without these band edges.", "The magnetic cell is twice as large as the crystal's primitive cell. That folds the bands, so the next band can be the same one, brought from another wavevector."], "on_the_method": {"known_error": "We have no test on magnets or on bands as narrow as its electrons' and holes', whose masses depend strongly on the functional and the U, and whose real carriers often hop as small polarons."}}, "run_times": {"this_property": ["r²SCAN+U+rVV10 single point with band energies, 6 runs (22 atoms, 160 k-points, spin-polarised): from 22 s (bands at 18 k-points) to 3.3 min (bands at 186 k-points) on 16 vCPUs, summing to 9.7 min.", "BoltzTraP2, band interpolation and Boltzmann transport (22 atoms, 4 bands, 200 irreducible k-points): 4 s on 4 vCPUs (AMD EPYC).", "Together these used 2.6 vCPU-hours."]}}